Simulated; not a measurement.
{"formula": "Tl3Zn2CrF9", "space_group": "C2/m", "property": "effective masses", "method": {"name": "r²SCAN+U without spin–orbit coupling or phonons, as the bare bands' conductivity masses, averaged over each edge's carriers at 300 K", "program": "The DFT code and BoltzTraP2 26.3.1"}, "notes": ["A carrier's mass is the harmonic mean over directions.", "The distance to the next band is the least at one k-point, among the states within 0.1 eV of the edge.", "A density-of-states mass is that of one band with both spins which would hold as many carriers.", "Spin–orbit coupling on its heavy atoms can change the masses markedly.", "The moments are held in their order, which a real crystal may have lost at 300 K. Another order, even of nearly the same energy, can halve or double a heavy mass.", "These masses can depend strongly on the U, and with the same U two codes differed by a quarter in one of our tests. Real carriers in such a crystal may hop as small polarons, which are left out.", "Coordinates of k are in the reciprocal axes of the conventional cell.", "The remaining notes are on the crystal's structure and ground state.", "In our tests on five chlorides and bromides, the gap in r²SCAN with a U was up to 1.5 eV too narrow. We have tested no fluoride, whose gap may be several eV too narrow.", "r²SCAN+U can choose the wrong magnetic order, or give one to a crystal that really has none.", "With a U, an order of the d orbitals can distort a crystal far more than it really does."], "caution": "Some of these results are doubtful; see the notes after them.", "structure": {"cell": {"a": 10.36, "b": 5.781, "c": 7.232, "beta": 92.95}, "sites": [["Tl", "2a", 0, 0, 0], ["Tl", "4i", 0.3284, 0, 0.6673], ["Zn", "4i", 0.3378, 0, 0.1616], ["Cr", "2c", 0, 0, 0.5], ["F", "2b", 0, 0.5, 0], ["F", "4e", 0.25, 0.25, 0], ["F", "4i", 0.1879, 0, 0.3233], ["F", "8j", 0.0743, 0.2472, 0.6702]], "relaxed_in": "r²SCAN+U (U = 1 eV on Cr)", "starting_structure": "a calculated one from the Alexandria database"}, "values": {"electron_mass_mₑ": 0.93, "electron_masses_by_direction_mₑ": {"along b": 0.59, "at 6° from the normal to the ab plane": 0.76, "at 6° from a": 4.6}, "electron_density_of_states_mass_mₑ": 1.2, "effective_density_of_conduction_states_at_300_K_per_cm3": 3.2e+19, "conduction_bottom_at": "zone-boundary point k = (0.5, 0.5, −0.5)", "distance_to_the_next_conduction_band_of_its_spin_eV": 0.87, "distance_to_the_conduction_bottom_of_the_other_spin_eV": 0.15, "hole_mass_mₑ": 5.5, "hole_masses_by_direction_mₑ": {"at 2° from a": 2.4, "along b": 10, "at 2° from the normal to the ab plane": 29}, "hole_density_of_states_mass_mₑ": 3.8, "effective_density_of_valence_states_at_300_K_per_cm3": 1.9e+20, "valence_top_at": "zone-boundary point k = (0, 0, 0.5)", "distance_to_the_next_valence_band_of_its_spin_eV": 1.08, "distance_to_the_valence_top_of_the_other_spin_eV": 2.61}, "ground_state": {"method": "r²SCAN+U", "program": "dft", "energy_above_hull_meV_per_atom": 27, "magnetic_order": "ferromagnetic", "kind_of_order_is_decided_in_this_method": false}, "notes_on_the_results": {"notes": ["HSE06 puts the conduction bottom in the other spin, so the electrons' masses may differ from these.", "The gap of these bands, 1.51 eV, is well under HSE06's, 2.86, but HSE06 can overstate the gaps of such compounds, so either may be the nearer.", "The remaining notes are on the crystal's structure and ground state.", "The crystal's relaxation began in space group P-3m1 with 15 atoms in the primitive cell, and didn't keep that symmetry.", "The magnetic order is undecided, since the lowest states are too close to rank with confidence.", "The gap depends on the order: in r²SCAN+U and on the same k-points, another state, with opposed spins and no net moment, has a gap that is 0.08 eV wider."], "on_the_method": {"known_error": "We have no test on magnets or on bands as narrow as its holes', whose masses depend strongly on the functional and the U, and whose real carriers often hop as small polarons."}}, "run_times": {"this_property": ["r²SCAN+U single point with band energies, 5 runs (15 atoms, 240 k-points, spin-polarised): from 23 s (bands at 69 k-points) to 56 s (bands at 320 k-points) on 16 vCPUs, summing to 3.2 min.", "BoltzTraP2, band interpolation and Boltzmann transport (15 atoms, 3 bands, 579 irreducible k-points): 6 s on 4 vCPUs (AMD EPYC).", "Together these used 52 vCPU-minutes."]}}